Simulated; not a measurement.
{"formula": "C2H9BKN", "space_group": "P2_1/c", "property": "point defect", "of": {"defect": "B vacancy"}, "method": {"name": "HSE06 supercell at one k-point, with the atoms held where r²SCAN+rVV10 left them after a search in PBEsol, and corrected for its size", "program": "VASP 6.6.1, with our DFT code for the band gap and the permittivities, and pydefect 0.10.1 for the correction"}, "notes": ["Charges from +3 to −1 were calculated, in a supercell of 112 atoms whose images lie 10.7 Å apart. There, at one mean-value k-point, away from Γ, VASP relaxed 14 defect structures with PBEsol, and then, with r²SCAN+rVV10, the best at each charge that the defect held. A relaxation stops, often at its first step in the second functional, once it is predicted to gain under 4 meV more in the first or 8 meV in the second, and that gain is counted. One that runs out of steps may have up to 50 meV left. The size correction (after Kumagai and Oba) uses a static permittivity of 3.4 to 3.7 by axis.", "Only the nearest neighbours are listed, so longer bonds may be left out.", "The remaining notes are on the crystal's structure and ground state.", "The gap in r²SCAN+rVV10 is typically 20 to 30% too narrow, by our tests."], "caution": "Some of these results are doubtful; see the notes after them.", "values": {"host_band_gap_eV": 5.02, "stable_charges": [1, 0, -1], "transition_levels": [{"charges": "+1/0", "above_valence_band_eV": 3.1, "below_conduction_band_eV": 1.92}, {"charges": "0/-1", "above_valence_band_eV": 3.98, "below_conduction_band_eV": 1.04}]}, "structure": {"cell": {"a": 10.645, "b": 5.347, "c": 9.373, "beta": 95.32}, "sites": [["K", "4e", 0.1387, 0.0264, 0.1841], ["B", "4e", 0.1524, 0.4984, 0.3454], ["C", "4e", 0.3493, 0.1884, 0.9624], ["C", "4e", 0.3632, 0.5868, 0.2664], ["N", "4e", 0.2856, 0.0976, 0.8294], ["H", "4e", 0.092, 0.1617, 0.905], ["H", "4e", 0.0971, 0.5396, 0.2257], ["H", "4e", 0.1509, 0.6958, 0.4172], ["H", "4e", 0.2925, 0.1671, 0.5081], ["H", "4e", 0.3201, 0.6427, 0.1606], ["H", "4e", 0.3679, 0.039, 0.0438], ["H", "4e", 0.377, 0.7578, 0.3333], ["H", "4e", 0.4413, 0.2296, 0.4459], ["H", "4e", 0.4572, 0.5125, 0.2519]], "relaxed_in": "r²SCAN+rVV10", "starting_structure": "a measured one from the Crystallography Open Database"}, "ground_state": {"method": "r²SCAN+rVV10", "program": "our DFT code", "energy_above_hull_meV_per_atom": 138, "magnetic_order": "none"}, "notes_on_the_results": {"notes": ["VASP then ran HSE06 on three of the defect's structures and on the perfect cell, with the atoms held. Those are the states that were stable in r²SCAN or might become so, and the hybrid hasn't tested any other charge. The valence-band top is the perfect cell's highest level, moved by r²SCAN's step from its k-point to the true top, and the gap of 5.0 eV is HSE06's by our DFT code.", "As the Fermi level rises through the gap, the defect's charge goes from +1 to 0, then −1. (+1/0) lies 3.10 eV above the valence-band top and 1.92 eV below the conduction-band bottom. (0/−1) lies 3.98 eV above the valence-band top and 1.04 eV below the conduction-band bottom.", "Counting from the valence-band top, the study from r²SCAN+rVV10's energies, in the same gap, has (+1/0) at 2.87 eV; (0/−1) at 3.84 eV.", "At a charge of +1, one H atom nearby moves 2.4 Å, into the empty site, and then has 1 H at 0.76 Å, while one other H atom moves 1.2 Å away from the site, and 4 atoms have between them formed 1 H–H bond of 0.76 Å and 1 H–N bond of 1.02 Å. At a charge of 0, with one unpaired electron and 71% of the atoms' spin on three K and one N, one H atom nearby moves 2.5 Å, into the empty site, and then has 1 H at 0.79 Å, while 2 other H atoms move 1.5 to 1.7 Å, and 4 atoms have between them formed 1 H–H bond of 0.79 Å and 1 H–N bond of 1.04 Å. At a charge of −1, one H atom nearby moves 2.2 Å, into the empty site, and then has 1 H at 0.77 Å.", "HSE06 often makes so wide a gap too narrow, by a few tenths of an eV or, in the widest, by over 2 eV, so levels may lie further from one edge or both than is given, and one just inside the true gap may be missed.", "The remaining notes are on the crystal's structure and ground state.", "Its volume ends 7% smaller than in the measured structure from which it began. The calculation leaves out thermal and zero-point expansion."], "on_the_method": {"known_error": "This sort of defect wasn't checked systematically, but donors' levels deeper than 0.1 eV were 0.3 eV from measured ones on average, and anion vacancies' 0.5 eV."}}, "run_times": {"this_property": ["Our DFT code, r²SCAN single point, 2 runs (56 atoms): 7 s (24 k-points) and 13 s (80 k-points) on 16 vCPUs (AMD EPYC).", "Our DFT code, r²SCAN single point with band energies, 2 runs (56 atoms, 24 k-points): 8 s (bands at 10 k-points) and 13 s (bands at 55 k-points) on 16 vCPUs (AMD EPYC).", "Our DFT code, HSE06 single point (56 atoms, 12 k-points): 68 s on 16 vCPUs (AMD EPYC).", "Our DFT code, r²SCAN single point with band energies (56 atoms, 48 k-points, bands at 4 k-points): 26 s on 16 vCPUs (Intel Xeon).", "Our DFT code, r²SCAN DFPT Γ-point phonons, permittivity and Born charges with their ground state (56 atoms, 24 k-points, further k-points of its own for the field's response): 1.8 min on 16 vCPUs (Intel Xeon).", "pydefect, finite-size charge corrections, 15 runs: 2 to 4 s each on 4 vCPUs, summing to 34 s.", "Its runs, timed or not, include those on the perfect crystal, and the semilocal search for the defect's structures."]}}